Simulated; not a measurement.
{"formula": "Eu3O4Br", "space_group": "Cmcm", "property": "magnetic ordering temperature, exchange couplings and magnons", "method": {"name": "r²SCAN+U (U = 5.4 eV on Eu) linear response, with a classical Monte Carlo", "program": "The DFT code and UppASD 6.0.2", "known_error": "Our tests had too few crystals with such spins to give its error."}, "notes": ["These values belong to the calculated collinear order, which may well not be the real one, and another order would have others.", "The spins are turned slightly, with all the electrons free to relax, and the energy is mapped on E = −Σ J e·e over pairs of unit vectors, so a positive J favours parallel spins.", "The response is on a k-mesh of 96 points, with 172 empty bands and a smearing of 0.05 eV.", "The Curie–Weiss temperature is much rougher than an ordering temperature, and can have the wrong sign where couplings compete.", "With the same couplings, quantum spins S would have mean-field and Curie–Weiss temperatures (S + 1)/S times as large as these classical ones.", "The model leaves out the spins' dipolar energy, which matters where they order at a few kelvin.", "With a U the couplings and magnons may still be too strong. Classical spins order too low, which can hide that in the temperature.", "An element's sites are numbered as they come in the structure.", "The remaining notes are on the crystal's structure and ground state.", "r²SCAN puts Eu's filled 4f levels too high, which narrows the gap of a compound of divalent Eu or closes it, and its volume can be 5% too small. It also binds trivalent Eu too weakly, by about 0.6 eV for each Eu atom beyond its usual error, in our test against measurement.", "Beside the open 4f shell of trivalent Ce, Eu or Yb, the gap in r²SCAN usually opens at the 4f levels, and was 4 to 8 times too narrow in our tests on five oxides.", "r²SCAN can choose the wrong magnetic order, or give one to a crystal that really has none."], "caution": "Some of these results are doubtful; see the notes after them.", "structure": {"cell": {"a": 4.125, "b": 12.085, "c": 11.771}, "sites": [["Eu", "4c", 0, 0.3774, 0.25], ["Eu", "8f", 0, 0.322, 0.6001], ["O", "4c", 0, 0.5646, 0.25], ["O", "4c", 0, 0.8017, 0.25], ["O", "8f", 0, 0.2674, 0.0886], ["Br", "4a", 0, 0, 0]], "relaxed_in": "r²SCAN", "starting_structure": "a calculated one from the Materials Project"}, "values": {"curie_temperature_K": null}, "ground_state": {"method": "r²SCAN", "program": "dft", "energy_above_hull_meV_per_atom": 8, "magnetic_order": "ferromagnetic", "kind_of_order_is_decided_in_this_method": false}, "notes_on_the_results": {"notes": ["None of the figures below is given as a value, since its Eu has the moment of the trivalent ion, whose real orbital moment cancels its spin, so that the real crystal may lack the model's spins on Eu.", "In this calculation it is an insulator. Its spins are Eu1 5.99 and Eu2 5.99 μB, with what they induce around them.", "The chief couplings in meV, each with the first atom's number of such neighbours: Eu2–Eu2 −0.02 (1 at 3.53 Å), +0.14 (2 at 3.58 Å), −0.28 (2 at 4.12 Å); Eu1–Eu2 −0.31 (4 at 3.63 Å), −0.35 (2 at 4.04 Å), −0.40 (2 at 4.18 Å); Eu1–Eu1 −0.39 (2 at 4.12 Å).", "All of one atom's couplings add up to: Eu1 −3.53, Eu2 −1.80 meV. The model fades them out between 7 and 14 Å, and each sum is of the faded ones, though the chief couplings are given whole.", "Cooled in UppASD, the model ends in a spiral with a period of about 2.8 Å, 2.1 meV per spin below this order. In that state the Eu1–Eu2 pairs at 3.63 Å that are parallel in this order have a mean cosine of −0.34, and the Eu1–Eu2 pairs at 4.18 Å that are parallel in this order have a mean cosine of −1.00.", "In a classical Monte Carlo (UppASD) the cooled state orders at 4.6 K, against 7.7 K in mean field. That state isn't the collinear order that was calculated. Couplings from small turns may not hold so far from the calculated order, so they suggest only that turning some spins would lower it. The Curie–Weiss temperature is −9.2 K for these classical spins.", "In our tests this response put near neighbours' couplings up to about 4 meV too far in favour of the order that it started from. With couplings as weak as these, that can decide whether the order is stable, and raise its temperature and its magnons' energies and speeds.", "The remaining notes are on the crystal's structure and ground state.", "Its Eu has a moment of about 6 μB, which marks it as trivalent, or nearly so. The real trivalent ion has no moment in its ground state, since its orbital moment, which is left out here, cancels its spin. r²SCAN also puts its one empty majority-spin 4f level at or just above the Fermi level, which closes any real gap or makes it far too narrow.", "The magnetic order is undecided, since the lowest states are too close to rank with confidence."]}, "run_times": {"this_property": ["r²SCAN+U single point (16 atoms, 80 k-points, spin-polarised, light settings): 95 s on 4 vCPUs (AMD EPYC).", "r²SCAN+U single point with exchange couplings (16 atoms, 96 k-points, spin-polarised): 9.3 min on 16 vCPUs (AMD EPYC).", "UppASD, classical Heisenberg Monte Carlo temperature scan with the model's ground state (6 spins and 678 couplings per cell, supercells of some thousands of spins): 55 s on 16 vCPUs (AMD EPYC).", "Together these used 2.8 vCPU-hours."]}}